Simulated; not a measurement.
{"formula": "Na3Li3CoF8", "space_group": "C2/m", "property": "band gap", "method": {"name": "HSE06, without phonons or spin–orbit coupling", "program": "dft", "known_error": "In our tests on 44 magnetic insulators of 3d metals, HSE06 missed the measured gap, mostly an edge of absorption, by 0.7 eV on average, and was usually too wide."}, "notes": ["Whether the gap is direct is judged in the zone of the magnetic cell, which is twice as large as the crystal's primitive cell and folds its bands.", "Excitations within a partly filled d shell can absorb light far below this gap.", "The remaining notes are on the crystal's structure and ground state.", "r²SCAN+U can choose the wrong magnetic order, or give one to a crystal that really has none.", "With a U, an order of the d orbitals can distort a crystal far more than it really does."], "caution": "The crystal's structure or ground state is in some doubt; see the notes after the results.", "structure": {"cell": {"a": 10.413, "b": 6.029, "c": 6.235, "beta": 123.63}, "sites": [["Na", "2a", 0, 0, 0], ["Na", "4e", 0.25, 0.25, 0], ["Li", "2d", 0, 0.5, 0.5], ["Li", "4f", 0.25, 0.25, 0.5], ["Co", "2c", 0, 0, 0.5], ["F", "4i", 0.2334, 0, 0.7141], ["F", "4i", 0.2587, 0, 0.2781], ["F", "8j", 0.0097, 0.2446, 0.2865]], "relaxed_in": "r²SCAN+U (U = 2.3 eV on Co)", "starting_structure": "a calculated one from the Alexandria database"}, "values": {"band_gap_eV": 4.97, "gap_type": "direct", "least_direct_gap_eV": 4.97, "sizes_of_the_largest_moments_within_atomic_spheres_μB": {"Co": 2.63}}, "ground_state": {"method": "r²SCAN+U", "program": "dft", "energy_above_hull_meV_per_atom": 50, "band_gap_eV": 3.91, "magnetic_order": "antiferromagnetic", "kind_of_order_is_decided_in_this_method": false}, "notes_on_the_results": {"notes": ["The remaining notes are on the crystal's structure and ground state.", "The crystal's structure is within 0.1 Å of space group R-3m.", "The crystal's relaxation began in space group R-3m with 15 atoms in the primitive cell, and didn't keep that symmetry.", "The magnetic order is undecided, since the lowest states are too close to rank with confidence."]}, "run_times": {"this_property": ["HSE06 single point with band energies (30 atoms, 18 k-points, bands at 6 k-points, spin-polarised): 77 s on 16 vCPUs (Intel Xeon)."]}}